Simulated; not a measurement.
{"formula": "Mg6ZnVO8", "space_group": "P4/mmm", "property": "refractive index and optical absorption", "method": {"name": "r²SCAN+U by independent particles, moved to HSE06's gap, without excitons, local fields, phonons or spin–orbit coupling", "program": "dft", "known_error": "We have no test on magnets, and in our tests on 54 other crystals with direct gaps over 1.2 eV, it missed the refractive index measured below the gap by 3% on average."}, "notes": ["In a magnet one shift for all transitions is crude, and those within an ion's own shell, which colour many such crystals, are missing.", "HSE06 can hold up moments and open a false gap in a compound that is really a metal, as many with one d electron or a mixed valence are.", "The onsets share the error of HSE06's gap. In our tests on seven magnetic oxides of Ti or V, HSE06's gap was 0.9 to 2.2 eV wider than the measured one.", "The remaining notes are on the crystal's structure and ground state.", "In our tests on oxides, the gap in r²SCAN with a U missed measured ones by 0.5 eV on average, and was about as often too wide as too narrow.", "r²SCAN+U can choose the wrong magnetic order, or give one to a crystal that really has none."], "values": {"refractive_index_at_long_wavelengths": 1.81, "electronic_permittivity": 3.29, "refractive_index_at_589_nm": 1.84, "refractive_index_at_589_nm_by_polarisation": {"across c": 1.85, "along c": 1.83}, "birefringence_at_long_wavelengths": 0.012, "birefringence_at_589_nm": 0.015, "abbe_number": null, "onset_of_direct_absorption_at_1_per_μm_eV": 4.65, "onset_above_band_gap_eV": 2.42, "onset_of_direct_absorption_at_10_per_μm_eV": 5.24, "direct_absorption_at_589_nm_per_μm": 0, "efficiency_of_an_ideal_solar_cell_0.5_μm_thick_by_direct_absorption_percent": 1.1}, "structure": {"cell": {"a": 4.234, "c": 8.466}, "sites": [["Mg", "1a", 0, 0, 0], ["Mg", "1b", 0, 0, 0.5], ["Mg", "4i", 0, 0.5, 0.2488], ["Zn", "1c", 0.5, 0.5, 0], ["V", "1d", 0.5, 0.5, 0.5], ["O", "2e", 0, 0.5, 0.5], ["O", "2f", 0, 0.5, 0], ["O", "2g", 0, 0, 0.2499], ["O", "2h", 0.5, 0.5, 0.2474]], "relaxed_in": "r²SCAN+U (U = 1 eV on V)", "starting_structure": "a calculated one from the Materials Project"}, "ground_state": {"method": "r²SCAN+U", "program": "dft", "energy_above_hull_meV_per_atom": 53, "magnetic_order": "antiferromagnetic"}, "notes_on_the_results": {"notes": ["Every transition is moved up by 0.79 eV, which makes the least direct gap 2.51 eV, as in HSE06. The band gap in HSE06 is 2.23 eV, and without phonons nothing is absorbed between the two. The calculated cell, of 32 atoms, is nearly 16 copies of a smaller one, whose bands it folds together, so the least direct gap here may be an indirect gap of that smaller cell.", "The transition across r²SCAN+U's least direct gap is forbidden or nearly so: its Kane energy 2|p|²/m is under 0.01 eV. No transition at that point up to 3.0 eV higher has a mean Kane energy of 1 eV.", "Direct absorption that is under 1 per μm, but can still matter in a thick piece, begins at the least direct gap of 2.51 eV.", "The polarisations' onsets lie close together: their spread, from where one reaches 1 per μm to where all do, is 0.02 eV.", "Up to 10 eV, the mean ε₂, smoothed by 0.1 eV, has a peak of 1.6 at 5.3 eV.", "The mean index rises by 0.0213 from 656 to 486 nm, for an Abbe number of 39.6, which doesn't count, since the crystal absorbs at or near those wavelengths.", "Sunlight (AM1.5G) offers 10.1 mA/cm² above the band gap of 2.23 eV, of which a film 500 nm thick on a mirror, with no reflection at its front, absorbs 0.7 by direct transitions. With only the radiative loss of a perfect absorber with that gap, a film's efficiency would be 1.1%."]}, "run_times": {"this_property": ["HSE06 single point with band energies (32 atoms, 32 k-points, bands at 2 k-points, spin-polarised): 69 s on 16 vCPUs (AMD EPYC).", "r²SCAN+U single point with independent-particle optics (32 atoms, 147 k-points, 219 bands, k·p interpolation between the k-points, spin-polarised): 60 s on 16 vCPUs (AMD EPYC).", "r²SCAN+U single point with independent-particle optics (32 atoms, 147 k-points, 1 k-point for the optics, 52 empty bands, spin-polarised): 40 s on 16 vCPUs (AMD EPYC).", "Together these used 45 vCPU-minutes."]}}